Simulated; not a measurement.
{"formula": "SnO2", "space_group": "P4_2/mnm", "property": "a dopant's or impurity's charge states, levels and formation energy", "of": {"defect": "interstitial Cl"}, "series": ["Guests between the atoms in SnO2 (P4_2/mnm)", "Cl between the atoms in different crystals"], "results": {"r²SCAN": {"method": {"name": "r²SCAN supercell at one k-point, searched from several starting structures in PBEsol, corrected for its size, and set against HSE06's band edges, with the energies of the states that are stable or nearly so from a larger supercell of 144 atoms", "program": "VASP 6.6.1 for the supercells and the alignment of the band edges, and our DFT code for the host's permittivities, gap in HSE06 and competing phases, with our own scripts for the search, the relaxations and the size correction", "known_error": "As it's run here, against 10 measured levels of interstitials (all in Si or Ge), this method was 0.08 eV off on average, or 7% of the gap (18% at worst), where guessing mid-gap is 27% off. Any that it didn't find in the gap (2) count as at its edge. That passed our mark. The tests of the method as it's run here weren't blind: the calculation, and our rules for which values count, were refined after results on those cases had been seen, though nothing was fitted to them. Formation energies were checked only for 8 interstitial 3d metals in Si, and were 0.43 eV (16%) from measured ones on average, and mostly too low.", "formation_energies": "They are VASP's, all lowered by 0.07 eV, which is our DFT code's difference from it on single points at a charge of +1, each with its own elements. That is because VASP's PAW files here are lighter."}, "values": {"host_band_gap_in_HSE06_eV": 2.85, "stable_charges": [3, 1, 0, -1], "further_charges_may_be_stable": true, "transition_levels": [{"charges": "+3/+1", "above_valence_band_eV": 0.82, "below_conduction_band_eV": 2.04}, {"charges": "+1/0", "rests_on": "the carrier's orbital in the distorted cell without it, which avoids self-interaction", "above_valence_band_eV": 2.12, "below_conduction_band_eV": 0.73, "kind": "electron localised at the defect"}, {"charges": "0/-1", "above_valence_band_eV": null, "below_conduction_band_eV": null}], "formation_energy_with_fermi_level_at_valence_band_top_eV": {"+3": 2.92, "+2": 3.92, "+1": 4.55, "0": 6.67, "-1": 9.48}, "formation_energy_with_fermi_level_in_mid_gap_eV": 5.98, "growth_for_these_energies": {"favours_the_defect": "most", "chemical_potentials_from_elements_at_0_K_eV": {"Cl": -1.2}, "in_equilibrium_with": ["Cl₂ gas at 1000 K and 1 bar"]}, "unpaired_electrons": {"+3": 0, "+1": 0, "0": 1, "-1": 0}}, "bader_charges": {"method": "Bader's partition of r²SCAN's density in our DFT code, on VASP's structures and spins, in units of e. They are usually much smaller than formal charges.", "by_the_cell's_charge": {"+3": {"guest": 0.91, "nearest_neighbours": [{"element": "O", "count": 3, "mean_charge": -0.98, "in_the_perfect_crystal": -1.31}]}, "+1": {"guest": 0.04, "nearest_neighbours": [{"element": "O", "count": 2, "mean_charge": -1.06, "in_the_perfect_crystal": -1.31}]}, "−1": {"guest": -0.67, "nearest_neighbours": [{"element": "Sn", "count": 4, "mean_charge": 2.57, "in_the_perfect_crystal": 2.63}, {"element": "O", "count": 8, "mean_charge": -1.29, "in_the_perfect_crystal": -1.31}]}}}, "second_code": {"method": "Our DFT code repeated the stable states in r²SCAN as single points on VASP's structures and spins, with its own PAW files and its own energies of the elements. It then searched each for a lower electronic state, with the spin free and the atoms held. The structures, the band edges, any change in a larger supercell and any hydrogen-like estimate are taken from the first calculation, so those aren't checked. For a localised carrier only the closed shell at its structure was repeated, since its energy is taken from that.", "levels_above_valence_band": {"(+3/+1)": {"VASP_eV": 0.82, "dft_eV": 0.85, "difference_as_percent_of_the_gap": 1.3}, "(+1/0)": {"VASP_eV": 2.12, "dft_eV": 2.17}}, "formation_energy_from_the_elements_in_mid_gap": {"VASP_eV": 4.85, "dft_eV": 4.78, "difference_as_percent": -1.4}, "search_by_charge": {"+3": "It found no state more than 0.05 eV lower.", "+1": "It found no state more than 0.05 eV lower.", "−1": "It found no state more than 0.05 eV lower."}}, "g0w0": {"method": "Our DFT code ran G₀W₀ from r²SCAN, without spin–orbit coupling, on the host's own cell, with a k-mesh of 5×3×3, and on the defect's closed shells, with the supercell's 72 sites and one k-point. A closed shell's quasiparticle gives the level with the atoms held, and our own code corrects that for the cell's size, taking its charge as a point. VASP's energy of the relaxation that follows is added where an electron leaves, and subtracted where one arrives. A level that takes several electrons at once is the mean of its steps. These levels weren't converged in the cell's size or checked against measurements, and a d or f level can depend strongly on the functional from which G₀W₀ starts.", "host's_gap_eV": 3.28, "levels": {"(+3/+1)": {"r²SCAN's_level_as_percent_of_HSE06's_gap": 29, "G₀W₀'s_level_above_its_valence_band_eV": 0.67, "as_percent_of_its_gap": 20, "steps": [{"from_charge": 3, "to_charge": 2, "G₀W₀'s_level_with_the_atoms_held_eV": 3.22, "r²SCAN's_relaxation_energy_eV": 2.07}, {"from_charge": 1, "to_charge": 2, "G₀W₀'s_level_with_the_atoms_held_eV": -0.24, "r²SCAN's_relaxation_energy_eV": 0.46, "change_in_a_larger_supercell_eV": -0.04}]}}}}, "HSE06": {"method": {"name": "HSE06 supercell at one k-point, with the atoms relaxed from where r²SCAN left them after a search in PBEsol, and also from where the other hybrid did, and corrected for its size, with r²SCAN's changes of energy in a larger supercell of 144 atoms", "program": "Our DFT code, after the semilocal runs in VASP 6.6.1, with our own scripts for the search, the relaxations and the size correction", "known_error": "As it's run here, against 9 measured levels of interstitials (all in Si or Ge), this method was 0.13 eV off on average, or 12% of the gap (28% at worst), where guessing mid-gap is 26% off. Any that it didn't find in the gap (2) count as at its edge. That missed our pass mark, since it lacked over a fifth of the levels. It gave no value for 1 more. The tests of the method as it's run here weren't blind: the calculation, and our rules for which values count, were refined after results on those cases had been seen, though nothing was fitted to them."}, "values": {"host_band_gap_eV": 2.86, "stable_charges": [3, 1, -1], "further_charges_may_be_stable": true, "transition_levels": [{"charges": "+3/+1", "above_valence_band_eV": 0.88, "below_conduction_band_eV": 1.99}, {"charges": "+1/-1", "above_valence_band_eV": 2.5, "below_conduction_band_eV": 0.37}]}}, "DD-RSH-CAM": {"method": {"name": "DD-RSH-CAM supercell at one k-point, with the atoms relaxed from where r²SCAN left them after a search in PBEsol, and also from where the other hybrid did, and corrected for its size, with r²SCAN's changes of energy in a larger supercell of 144 atoms", "program": "Our DFT code, after the semilocal runs in VASP 6.6.1, with our own scripts for the search, the relaxations and the size correction", "known_error": "As it's run here, against 9 measured levels of interstitials (all in Si or Ge), this method was 0.23 eV off on average, or 20% of the gap (54% at worst), and mostly too high, where guessing mid-gap is 26% off. Any that it didn't find in the gap (2) count as at its edge. That missed our pass mark, since it lacked over a fifth of the levels. It gave no value for 1 more. The tests of the method as it's run here weren't blind: the calculation, and our rules for which values count, were refined after results on those cases had been seen, though nothing was fitted to them."}, "values": {"host_band_gap_eV": 4.14, "stable_charges": [3, 1, 0, -1], "further_charges_may_be_stable": true, "transition_levels": [{"charges": "+3/+1", "above_valence_band_eV": 1.87, "below_conduction_band_eV": 2.27}, {"charges": "+1/0", "above_valence_band_eV": 3.53, "below_conduction_band_eV": 0.61}, {"charges": "0/-1", "above_valence_band_eV": 3.54, "below_conduction_band_eV": 0.6}], "capture_of_a_carrier": {"charge_before": -1, "captures": "hole", "zero_phonon_line_eV": 3.54, "mean_phonon_energy_meV": 39, "classical_barrier_to_nonradiative_capture_eV": 0.43, "emission_peak_if_radiative_eV": 1.75, "emission_width_at_300_K_eV": 0.78}}}}, "formation_energy_from_the_elements_in_mid_gap": {"about": "The guest comes from its element at 0 K, and any atom that it replaces returns to its own, so no compound limits their chemical potentials. The Fermi level is in the middle of HSE06's gap, and each method has its own lowest charge there. The elements have r²SCAN's structures and magnetic orders in each method, but for weak moments and moves worth under 0.05 eV, and any change that r²SCAN found in a larger supercell is added in each. Unless it's noted otherwise, the r²SCAN and rev-vdW-DF2 values are VASP's, shifted by our DFT code's difference from it on single points in r²SCAN. The HSE06 value comes from the same code and supercells as its levels, with no dispersion forces. The rev-vdW-DF2 value comes from single points in VASP on r²SCAN's structures and spins, at each charge within 0.5 eV of the lowest in r²SCAN. HSE06's and rev-vdW-DF2's formation energies haven't been checked against measurements.", "r²SCAN": {"program": "VASP, shifted towards our DFT code", "charge": 1, "energy_eV": 4.78}, "HSE06": {"program": "our DFT code", "charge": 1, "energy_eV": 5.07, "by_charge_with_fermi_level_at_valence_band_top_eV": {"+3": 1.89, "+1": 3.64, "−1": 8.63}}, "rev-vdW-DF2": {"program": "VASP, shifted towards our DFT code", "charge": 1, "energy_eV": 4.24}, "agreement": {"on_the_sign": "they agree", "spread_eV": 0.83, "spread_as_percent_of_the_mean_size": 18}}, "explaining_quantities": {"about": "These are for the first supercell, and the charges that came out stable, except those whose energy is only an estimate. Each functional relaxes from the last one's structure, and stops once it's predicted to gain under 8 meV more (16 in r²SCAN, after its first step), so distances may be a few hundredths of an Å off its own minimum, or still the last one's. One k-point can split bonds that should be equal, by as much as 6% for a soft centre in a narrow gap, and so a splitting of that size doesn't show a real distortion. A guest's move off its site may be false too. Orbitals are Kohn–Sham ones at the supercell's one k-point, which misses the band edges, and count from that functional's own valence-band top with no correction for the cell's charge, so they aren't transition levels. The nearest atoms needn't all be bonded.", "host_band_edges_on_r²SCAN's_structure_with_the_mean_potentials_aligned": {"r²SCAN": {"valence_band_top_eV": 0.0}, "HSE06": {"valence_band_top_eV": -0.92, "conduction_band_bottom_eV": 1.93}}, "host_static_permittivity_in_r²SCAN_principal_values": [9.6, 12.0, 12.0], "r²SCAN": {"moments_and_shares": "within VASP's atomic spheres", "by_charge": {"+3": {"nearest_atoms_Å": {"O": [1.68, 1.81, 1.84, 2.76]}, "largest_move_of_a_host_atom_Å": 1.84, "the_cell's_moment_μB": 0, "highest_filled_orbital": {"eV": -0.22, "percent_on_the_guest": 3}, "lowest_empty_orbital": {"eV": 2.52, "percent_on_the_guest": 12}}, "+1": {"no_atom_moved_in_this_functional": true, "nearest_atoms_Å": {"O": [1.88, 1.91], "Sn": [2.55, 2.61]}, "largest_move_of_a_host_atom_Å": 0.35, "the_cell's_moment_μB": 0, "highest_filled_orbital": {"eV": 0.02, "percent_on_the_guest": 23}, "lowest_empty_orbital": {"eV": 2.67, "percent_on_the_guest": 0}}, "0": {"nearest_atoms_Å": {"O": [2.18, 2.21, 2.61, 2.62, 2.62, 2.62], "Sn": [2.5, 2.56]}, "largest_move_of_a_host_atom_Å": 0.51, "percent_of_the_trapped_carrier_on_the_guest": 34}, "-1": {"nearest_atoms_Å": {"O": [2.47, 2.47, 2.47, 2.47, 2.92, 2.93, 2.93, 2.93], "Sn": [2.55, 2.55, 2.56, 2.56]}, "largest_move_of_a_host_atom_Å": 0.59, "the_cell's_moment_μB": 0, "highest_filled_orbital": {"eV": 0.71, "percent_on_the_guest": 23}, "lowest_empty_orbital": {"eV": 2.81, "percent_on_the_guest": 1}}}}, "HSE06": {"moments_and_shares": "Hirshfeld's and Voronoi's, in our DFT code", "by_charge": {"+3": {"nearest_atoms_Å": {"O": [1.61, 1.79, 1.83, 2.73]}, "largest_move_of_a_host_atom_Å": 1.81, "the_cell's_moment_μB": 0, "highest_filled_orbital": {"eV": -0.02, "percent_on_the_guest": 22}, "lowest_empty_orbital": {"eV": 3.74, "percent_on_the_guest": 3}}, "+1": {"nearest_atoms_Å": {"O": [1.84, 1.87], "Sn": [2.54, 2.59]}, "largest_move_of_a_host_atom_Å": 0.32, "the_cell's_moment_μB": 0, "highest_filled_orbital": {"eV": 0.17, "percent_on_the_guest": 27}, "lowest_empty_orbital": {"eV": 3.77, "percent_on_the_guest": 1}}, "-1": {"nearest_atoms_Å": {"O": [2.45, 2.45, 2.45, 2.45, 2.93, 2.94, 2.94, 2.94], "Sn": [2.54, 2.55, 2.55, 2.56]}, "largest_move_of_a_host_atom_Å": 0.57, "the_cell's_moment_μB": 0, "highest_filled_orbital": {"eV": 0.87, "percent_on_the_guest": 26}, "lowest_empty_orbital": {"eV": 3.89, "percent_on_the_guest": 1}}}}, "DD-RSH-CAM": {"moments_and_shares": "Hirshfeld's and Voronoi's, in our DFT code", "by_charge": {"+3": {"nearest_atoms_Å": {"O": [1.58, 1.77, 1.83, 2.7]}, "largest_move_of_a_host_atom_Å": 1.79, "the_cell's_moment_μB": 0, "highest_filled_orbital": {"eV": 0.28, "percent_on_the_guest": 25}, "lowest_empty_orbital": {"eV": 5.09, "percent_on_the_guest": 2}}, "+1": {"nearest_atoms_Å": {"O": [1.82, 1.86, 2.59], "Sn": [2.54]}, "largest_move_of_a_host_atom_Å": 0.3, "the_cell's_moment_μB": 0, "highest_filled_orbital": {"eV": 0.4, "percent_on_the_guest": 33}, "lowest_empty_orbital": {"eV": 5.12, "percent_on_the_guest": 1}}, "0": {"nearest_atoms_Å": {"O": [2.16, 2.49, 2.51, 2.54], "Sn": [2.39, 2.45]}, "largest_move_of_a_host_atom_Å": 0.89, "the_cell's_moment_μB": 1, "moment_on_the_guest_μB": 0.2, "highest_filled_orbital": {"eV": 0.75, "percent_on_the_guest": 38}, "lowest_empty_orbital": {"eV": 5.23, "percent_on_the_guest": 1}}, "-1": {"nearest_atoms_Å": {"O": [2.44, 2.44, 2.44, 2.44, 2.94, 2.94, 2.94, 2.95], "Sn": [2.55, 2.55, 2.56, 2.56]}, "largest_move_of_a_host_atom_Å": 0.56, "the_cell's_moment_μB": 0, "highest_filled_orbital": {"eV": 1.12, "percent_on_the_guest": 28}, "lowest_empty_orbital": {"eV": 5.25, "percent_on_the_guest": 1}}}}}, "structure": {"host": {"relaxed_in": "r²SCAN", "relaxed_by": "our DFT code", "cell": {"a": 4.759, "c": 3.201}, "sites": [["Sn", "2a", 0, 0, 0], ["O", "4f", 0.3059, 0.3059, 0]], "starting_structure": "a measured one from the Crystallography Open Database"}, "defect_in_r²SCAN": {"supercell_vectors_Å": [[9.519, 0.0, 0.0], [0.0, 9.519, 0.0], [0.0, 0.0, 9.603]], "the_16_nearest_atoms_from_the_guest_by_charge_Å": {"+3": [["O", 1.63, -0.4, -0.01], ["O", -0.47, -0.08, 1.75], ["O", -0.48, -0.07, -1.77], ["O", -1.31, -2.43, -0.01], ["O", -1.47, 2.38, -0.01], ["O", -2.86, -0.36, -0.01], ["Sn", 0.4, 2.86, -0.02], ["O", 1.27, 2.09, 1.61], ["O", 1.28, 2.09, -1.63], ["Sn", -2.11, -1.41, 1.62], ["Sn", -2.11, -1.4, -1.64], ["O", 1.16, -2.75, 1.61], ["O", 1.16, -2.75, -1.62], ["Sn", 0.35, 1.1, 3.2], ["Sn", 0.34, 1.1, -3.22], ["Sn", 2.7, -1.37, 1.66]], "+1": [["O", -1.59, -1.0, 0.0], ["O", 1.6, 1.03, 0.0], ["Sn", 0.16, -2.54, 0.0], ["Sn", -0.04, 2.61, 0.0], ["O", -1.1, 1.73, -1.62], ["O", -1.1, 1.73, 1.63], ["O", 1.21, -1.66, 1.63], ["O", 1.22, -1.67, -1.63], ["Sn", -2.44, 0.11, -1.65], ["Sn", -2.44, 0.11, 1.66], ["Sn", 2.53, -0.03, -1.65], ["Sn", 2.53, -0.03, 1.65], ["O", -3.3, 0.96, 0.0], ["O", -1.34, -0.81, -3.13], ["O", 3.4, -0.86, 0.0], ["O", -1.34, -0.82, 3.14]], "0": [["O", -1.82, -1.2, 0.0], ["O", 1.83, 1.24, 0.0], ["Sn", 0.1, -2.49, 0.0], ["Sn", -0.01, 2.56, 0.0], ["O", -1.1, 1.72, 1.64], ["O", -1.1, 1.71, -1.64], ["O", 1.2, -1.65, 1.64], ["O", 1.19, -1.65, -1.65], ["Sn", -2.42, 0.06, 1.62], ["Sn", -2.42, 0.06, -1.63], ["Sn", 2.49, 0.01, 1.62], ["Sn", 2.49, 0.02, -1.63], ["O", -3.28, 0.96, 0.0], ["O", 3.36, -0.88, -0.01], ["O", -1.35, -0.85, 3.14], ["O", -1.35, -0.85, -3.15]], "-1": [["O", 1.3, -1.89, -0.91], ["O", -1.9, -1.29, 0.89], ["O", -1.3, 1.89, -0.91], ["O", 1.89, 1.32, 0.9], ["Sn", -0.03, -2.42, 0.78], ["Sn", 2.42, -0.01, -0.8], ["Sn", 0.01, 2.44, 0.78], ["Sn", -2.44, 0.03, -0.79], ["O", 0.93, -1.44, 2.37], ["O", -0.94, 1.45, 2.37], ["O", 1.43, 0.94, -2.38], ["O", -1.45, -0.92, -2.38], ["Sn", 2.41, 0.05, 2.41], ["Sn", 0.03, -2.41, -2.42], ["Sn", -2.43, -0.03, 2.41], ["Sn", -0.05, 2.43, -2.42]]}}}, "notes": {"on all the methods": ["Charges from +3 to −1 were calculated, in a supercell of 72 atoms whose images lie 9.5 Å apart. There, at one mean-value k-point, away from Γ, VASP relaxed 76 defect structures with PBEsol, and then, with r²SCAN, the best at each charge that the defect held. A relaxation stops, often at its first step in the second functional, once it is predicted to gain under 4 meV more in the first or 8 meV in the second (16 after its first step), and that gain is counted. One that runs out of steps may have up to 50 meV left. The size correction (after Kumagai and Oba) uses a static permittivity of 9.6 to 12.0 by axis. Of the structures in PBEsol, 48 began from random places, at charges of +3, +2, +1 and −1, and six of these came to no usable end. Where PBEsol left other forms near the best there, the lowest few were relaxed in r²SCAN too. Last, nine in PBEsol began from the best structure of a nearby charge. That stage found no clearly lower state that is counted.", "Only its likeliest places and some random ones were calculated, so a lower one may have been missed.", "A guest that takes a host atom's site, and leaves that atom between the others, can count as this defect too, but the search often misses such forms. The values aren't compared with those of the two as separate defects, which may cost less.", "Only the nearest neighbours are listed, so longer bonds may be left out.", "Every value leaves out spin–orbit coupling, which in r²SCAN hardly changes the host's gap.", "The host was relaxed with its symmetry kept. On a coarser k-mesh that both codes took, VASP's gap with the supercell's PAW files differs from our DFT code's in HSE06 by −0.016 eV (−0.5%), and in DD-RSH-CAM by −0.038 eV (−0.9%).", "DD-RSH-CAM's share of exact exchange comes from the electronic permittivity in r²SCAN, and wasn't made self-consistent. Fitted to the screening in the random-phase approximation on r²SCAN's bands, its inverse range is 1.46 Å⁻¹.", "The search can still miss a lower structure. In 91 settled defects of a random sample, twelve further random starting structures at each charge that they held lowered the least energy at some Fermi level by over 0.1 eV in 11, in r²SCAN's first supercell. The median of those falls was 0.4 eV (17% of the gap), and the largest 1.9 eV. Counting unstable charges too, 27 of 424 states fell by over 0.1 eV. This record's values include no such further random structures.", "To scale any error here, 0.1 eV is 3.5% of this crystal's gap in HSE06. The tests and other runs of ours that the methods' notes cite mostly used earlier builds of the programs."], "on r²SCAN": ["Aligned by the mean electrostatic potential, HSE06's valence-band top lies 0.92 eV below r²SCAN's, and its conduction-band bottom 0.13 eV above r²SCAN's, whose gap is 1.80 eV with the supercell's settings. Unless it is said below, a deep level stays put while those edges move, so its depth changes by that edge's shift.", "With r²SCAN, VASP also relaxed the states that are stable or nearly so in a larger supercell, of 144 atoms whose images lie 13.5 Å apart, and corrected them likewise. That changed their energies by +0.08 eV at +3, +0.08 eV at +2, +0.05 eV at +1, +0.06 eV at 0 with the electron trapped and +0.02 eV at −1. The results include those changes, while the structures are the first cell's. Any other charge takes the change of the nearest one that was repeated without a trapped carrier. Counting from the valence-band top, the first cell alone gave (+3/+1) at 0.83 eV; (+1/0) at 2.11 eV; (0/−1) unsettled at 2.84 eV.", "The level (+3/+1) takes more than one electron at once (negative U), and there the charge +2 lies 0.18 eV higher. At the level (+1/0) the electron is localised in an antibonding orbital around one Cl (one with 2 O neighbours). Its energy is taken from the orbital that it fills, in the distorted cell with that orbital empty, since r²SCAN would spread it out, and moves with the conduction-band bottom from r²SCAN to HSE06. The level (0/−1) isn't settled, since if the localised electron comes out too deep, it comes out too near the conduction band. The crossing (+1/−1) doesn't depend on that, and lies 2.46 eV above the valence-band top.", "At a charge of −1, it has 8 O at 2.47 to 2.93 Å and 4 Sn at 2.55 Å. At a charge of +1, it has 2 O at 1.89 Å. At a charge of +3, it has 3 O at 1.68 to 1.84 Å, and one Sn atom has moved 1.8 Å away from it. At a charge of 0 the defect has the localised electron. 34% of its orbital is on one Cl, with 56% in all on two O nearby. The Cl's 2 bonds to O, of 1.89 Å, lengthen by 0.30 Å.", "From its element at 0 K, whatever else that would form, it costs 1.20 eV less.", "The search stops at a charge of +3, though the defect may have more electrons to lose. So a level may be missing, and the formation energy too high where the Fermi level is low.", "These further numbers aren't settled. The distortion that traps the electron costs 1.57 eV, so that its light would peak at 0.55 eV.", "These numbers aren't settled, and are only for information. Counted from the valence-band top, the runs put the level (0/−1) at 2.80 eV.", "Cl₂ is taken as no richer than at 1000 K and 1 bar, and all else is at 0 K.", "The size correction reaches 2.0 eV in the first supercell, so the energy at a charge of +3 is less sure. The level (+3/+1) lies inside r²SCAN's own valence band, and would leave the gap if it moved with that edge to HSE06's. HSE06 often makes so wide a gap too narrow, by a few tenths of an eV or, in the widest, by over 2 eV, so levels may lie further from one edge or both than is given, and one just inside the true gap may be missed. The edges' error also passes into the formation energies of charged states, and of those with a shallow or localised carrier.", "The chemical potentials rest on energies at 0 K in r²SCAN, by our DFT code, of the elements, the host and any competing phases, each relaxed within its symmetry and searched for lower magnetic states in small cells. Those phases were picked from lists of known and predicted crystals by earlier calculations and learned potentials' estimates, so one may have been missed. Unmeasured cells that seem to be only the host with a little of the guest weren't counted."], "on HSE06": ["Our DFT code then relaxed the perfect cell and eight of the defect's structures in HSE06, on the same lattice. The perfect cell's atoms hardly moved. The valence-band top and the gap of 2.86 eV are HSE06's by our DFT code for the crystal's own cell, whose atoms were relaxed likewise, but on a k-mesh and with its symmetry kept. That widened the gap by 0.01 eV.", "At each structure's end our DFT code searched for a lower electronic state, with the net spin free. The atoms were held in that search, so it can miss a state that is lower only once they have moved. For the states that count it found none more than 0.03 eV lower.", "At a charge of +2 the defect was also relaxed from the structure and spin that it has in DD-RSH-CAM, which gave no clearly lower state that it holds tightly. At a charge of 0 the defect was also relaxed from the structure and spin that it has in DD-RSH-CAM, which gave the state that counts, whose gain on relaxing is from there.", "With r²SCAN, VASP also relaxed the states that are stable or nearly so in a larger supercell, of 144 atoms whose images lie 13.5 Å apart, and corrected them likewise. That changed their energies by +0.08 eV at +3, +0.08 eV at +2, +0.05 eV at +1, +0.06 eV at 0 and +0.02 eV at −1. HSE06 wasn't run in that cell, and its energies at those charges are given the same changes. Any other charge takes the change of the nearest one that was repeated without a trapped carrier. Where its own electron is spread and not trapped, that state takes the change of the one without it.", "As the Fermi level rises through the gap, the defect's charge goes from +3 to +1, then −1. (+3/+1) lies 0.88 eV above the valence-band top and 1.99 eV below the conduction-band bottom. It takes more than one electron at once (negative U), and there the charge +2 lies 0.47 eV higher. (+1/−1) lies 2.50 eV above the valence-band top and 0.37 eV below the conduction-band bottom. It takes more than one electron at once (negative U), and there the charge 0 lies 0.13 eV higher.", "Counting from the valence-band top, the study from r²SCAN's energies, in HSE06's gap of 2.85 eV on r²SCAN's structure, has (+3/+1) at 0.82 eV; (+1/0) at 2.12 eV; (0/−1) unsettled at 2.80 eV. That study's energy at a charge of 0 isn't plain r²SCAN's, whose self-interaction tends to spread a carrier. The trapped electron's energy is taken from its orbital, as calculated in the same structure without that carrier.", "At a charge of −1, it has 8 O at 2.45 to 2.94 Å and 4 Sn at 2.55 Å. At a charge of +1, it has 2 O at 1.84 to 1.87 Å. At a charge of +3, it has 3 O at 1.61 to 1.83 Å, and one Sn atom has moved 1.8 Å away from it.", "The defect's own relaxation in HSE06 gained 0.11 eV at +3, 0.07 eV at +2, 0.05 eV at +1, 0.15 eV at 0 and 0.02 eV at −1. With self-interaction taken out, the study in r²SCAN traps an electron 0.73 eV from the conduction-band bottom, at a charge of 0. Methods can differ by half an eV or more on such a carrier, even on one structure.", "The following capture's numbers are only for information, and aren't settled, since one of its two states isn't counted as stable. At a charge of −1 the defect can capture a hole from the valence-band top, which frees 2.37 eV. The atoms then move, by 5.6 amu^½ Å in mass-weighted distance, and give 1.55 eV to phonons, so the emission peaks at 0.81 eV. Of that relaxation, 0.28 eV is the correction for the cell's size, mostly for the ions' polarisation beyond it. The motion and its forces are only those within the cell. By the forces that set off that motion, the phonons' mean energy is 38 meV, and so the Huang–Rhys factor is 41. That makes the band 0.57 eV wide at half its height in the cold, and 0.72 eV at 300 K. The two states' parabolas cross 0.11 eV up, which is the classical barrier to capture without light. Any error in HSE06's gap passes into these energies. This capture is at the level (0/−1), 2.37 eV above the valence-band top and 0.50 eV below the conduction-band bottom. That isn't among the levels above, since the state at a charge of 0 misses being stable by 0.13 eV where it comes nearest. In that state, with one unpaired electron and 62% of the atoms' spin on one O, it has 4 O at 2.15 to 2.54 Å and 2 Sn at 2.39 to 2.47 Å, and one O atom has moved 0.9 Å away from it.", "The search stops at a charge of +3, though the defect may have more electrons to lose. So a level may be missing where the Fermi level is low.", "HSE06 often makes so wide a gap too narrow, by a few tenths of an eV or, in the widest, by over 2 eV, so levels may lie further from one edge or both than is given, and one just inside the true gap may be missed."], "on DD-RSH-CAM": ["Our DFT code then relaxed the perfect cell and seven of the defect's structures in DD-RSH-CAM, on the same lattice. The perfect cell's atoms moved by up to 0.01 Å, which gained 0.02 eV, and the defect's structures were given the same moves beforehand. The valence-band top and the gap of 4.14 eV are DD-RSH-CAM's by our DFT code for the crystal's own cell, whose atoms were relaxed likewise, but on a k-mesh and with its symmetry kept. That widened the gap by 0.02 eV. DD-RSH-CAM's share of exact exchange falls from 100% at short range to 24% at long range, which is the inverse of the crystal's electronic permittivity, and is half way between at 0.3 Å.", "At each structure's end our DFT code searched for a lower electronic state, with the net spin free. The atoms were held in that search, so it can miss a state that is lower only once they have moved. For the states that count it found none more than 0.03 eV lower.", "At a charge of +2 the defect was also relaxed from the structure and spin that it has in HSE06, which gave no clearly lower state that it holds tightly.", "With r²SCAN, VASP also relaxed the states that are stable or nearly so in a larger supercell, of 144 atoms whose images lie 13.5 Å apart, and corrected them likewise. That changed their energies by +0.08 eV at +3, +0.08 eV at +2, +0.05 eV at +1, +0.06 eV at 0 and +0.02 eV at −1. DD-RSH-CAM wasn't run in that cell, and its energies at those charges are given the same changes. Any other charge takes the change of the nearest one that was repeated without a trapped carrier. Where its own electron is spread and not trapped, that state takes the change of the one without it.", "As the Fermi level rises through the gap, the defect's charge goes from +3 to +1, then 0, then −1. (+3/+1) lies 1.87 eV above the valence-band top and 2.27 eV below the conduction-band bottom. It takes more than one electron at once (negative U), and there the charge +2 lies 0.42 eV higher. (+1/0) lies 3.53 eV above the valence-band top and 0.61 eV below the conduction-band bottom. (0/−1) lies 3.54 eV above the valence-band top and 0.60 eV below the conduction-band bottom.", "Counting from the valence-band top, the study from r²SCAN's energies, in HSE06's gap of 2.9 eV, has (+3/+1) at 0.82 eV; (+1/0) at 2.12 eV; (0/−1) unsettled at 2.80 eV. That puts (+3/+1) 2.03 eV and (+1/0) 0.73 eV below HSE06's conduction-band bottom. That study's energy at a charge of 0 isn't plain r²SCAN's, whose self-interaction tends to spread a carrier. The trapped electron's energy is taken from its orbital, as calculated in the same structure without that carrier.", "At a charge of −1, it has 8 O at 2.44 to 2.95 Å and 4 Sn at 2.55 Å. At a charge of 0, with one unpaired electron and 68% of the atoms' spin on one O, it has 4 O at 2.16 to 2.54 Å and 2 Sn at 2.39 to 2.45 Å, and one O atom has moved 0.9 Å away from it. At a charge of +1, it has 2 O at 1.82 to 1.86 Å. At a charge of +3, it has 3 O at 1.58 to 1.83 Å, and one Sn atom has moved 1.8 Å away from it.", "The defect's own relaxation in DD-RSH-CAM gained 0.30 eV at +3, 0.34 eV at +2, 0.15 eV at +1, 0.50 eV at 0 and 0.07 eV at −1. With self-interaction taken out, the study in r²SCAN traps an electron 0.73 eV from the conduction-band bottom, at a charge of 0. Methods can differ by half an eV or more on such a carrier, even on one structure.", "At a charge of −1 the defect can capture a hole from the valence-band top, which frees 3.54 eV. The atoms then move, by 5.8 amu^½ Å in mass-weighted distance, and give 1.80 eV to phonons, so the emission peaks at 1.75 eV. Of that relaxation, 0.29 eV is the correction for the cell's size, mostly for the ions' polarisation beyond it. The motion and its forces are only those within the cell. By the forces that set off that motion, the phonons' mean energy is 39 meV, and so the Huang–Rhys factor is 46. That makes the band 0.62 eV wide at half its height in the cold, and 0.78 eV at 300 K. The two states' parabolas cross 0.43 eV up, which is the classical barrier to capture without light. Any error in DD-RSH-CAM's gap passes into these energies. Stiff modes rule the phonons' mean energy, so the Huang–Rhys factor is a lower bound. This hybrid's light, as it's calculated here, wasn't checked against measurement.", "The search stops at a charge of +3, though the defect may have more electrons to lose. So a level may be missing where the Fermi level is low.", "The charge 0 is stable by only 0.01 eV, which is within this method's error, so it may not be stable at all. In our tests on oxides of Zn, Cd or main-group metals, DD-RSH-CAM's gap was usually wider than the measured one, in nine of them by 0.7 eV on average. So this gap may be too wide, and levels may lie nearer one edge or both than is given.", "The search can miss holes that are trapped on separate anions, and the hybrid was given a further start for them only where its notes say so, on one choice of atoms. So a state with several holes may lie lower than any here, by some tenths of an eV or more, which would move or add levels on the valence band's side."]}, "run_times": ["HSE06 single point, with a search for lower states, in our DFT code (72 atoms): 282 s on 8 vCPUs (AMD EPYC).", "HSE06 relaxation, with a search for lower states, in our DFT code, 2 runs (72 to 73 atoms): 135 to 345 s each on 8 vCPUs (AMD EPYC).", "HSE06 band edges of the host in our DFT code (6 atoms): 7 s on 16 vCPUs (AMD EPYC).", "HSE06 relaxation of the host's own cell in our DFT code (6 atoms): 16 s on 8 vCPUs (AMD EPYC).", "HSE06 band edges of the host in our DFT code (6 atoms): 15 s on 8 vCPUs (AMD EPYC).", "HSE06 relaxation, with a search for lower states, in our DFT code, 8 runs (73 atoms): 15 to 35 s each on one H200.", "DD-RSH-CAM single point, with a search for lower states, in our DFT code (72 atoms): 334 s on 8 vCPUs (AMD EPYC).", "DD-RSH-CAM relaxation, with a search for lower states, in our DFT code, 2 runs (72 to 73 atoms): 217 to 2,394 s each on 8 vCPUs (AMD EPYC).", "DD-RSH-CAM band edges of the host in our DFT code (6 atoms): 11 s on 16 vCPUs (AMD EPYC).", "DD-RSH-CAM relaxation of the host's own cell in our DFT code (6 atoms): 16 s on 8 vCPUs (AMD EPYC).", "DD-RSH-CAM band edges of the host in our DFT code (6 atoms): 15 s on 8 vCPUs (AMD EPYC).", "DD-RSH-CAM relaxation, with a search for lower states, in our DFT code, 7 runs (73 atoms): 22 to 54 s each on one H200.", "HSE06 single point, with a search for lower states, in our DFT code (73 atoms): 21 s on one H200.", "DD-RSH-CAM single point, with a search for lower states, in our DFT code (73 atoms): 31 s on one H200.", "HSE06 single point of a reference in our DFT code (2 atoms): 6 s on 8 vCPUs (AMD EPYC).", "r²SCAN single point, with a search for lower states, in our DFT code, 5 runs (72 to 73 atoms): 32 to 187 s each on 8 vCPUs (AMD EPYC, Intel Xeon).", "r²SCAN single point of a reference in our DFT code (2 atoms): 4 s on 8 vCPUs (AMD EPYC).", "G₀W₀ of the host in our DFT code (6 atoms): 6 s on 16 vCPUs (AMD EPYC).", "G₀W₀ of a doped supercell in our DFT code, 2 runs (73 atoms): 78 to 143 s each on 16 vCPUs (AMD EPYC)."]}